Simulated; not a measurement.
{"formula": "UNpGa", "space_group": "P-1", "property": "magnetic ground state among collinear orders", "method": {"name": "r²SCAN", "program": "dft", "known_error": "On compounds of Ce, Yb and the actinides in our tests, it told rightly whether a magnet has a net moment or is an antiferromagnet in 29 of 41, and gave moments to 30 of 43 that have no magnetic order."}, "notes": ["The moments are spins alone, and a site's is that within a sphere whose radius is about 0.4 of its atom's shortest bond.", "The values with spin–orbit coupling rest on a further run, with no atom moved and the spins started along c. All the others leave it out. A small change in an actinide's spin doesn't show that the coupling matters little.", "A partly filled 5f shell has several states in r²SCAN, and a calculation can end in one that is up to 0.1 eV per atom above the lowest, with another gap and another ranking of the magnetic orders. In our tests, r²SCAN's volumes for metals with moments on uranium, plutonium or americium ran from 6% too small to 15% too large. An order of the 5f electrons can distort a crystal far more here than it really does: in our tests it strained a cubic one by 3.5%.", "The moments on neptunium are the spins alone, without the orbital moment, which opposes the spin and is usually as large or larger. The real moments on neptunium, and their order, may be quite different, and in many such metals they vanish.", "The fillings of the 5f orbitals in these states weren't compared, so some of the difference between them may not be a coupling of the spins.", "DFT can miss strong correlation in the 5f bands of uranium and neptunium, so the real states at the Fermi level may be quite different.", "r²SCAN can give a metal moments that are too large, or that the real one lacks, and can choose the wrong order."], "caution": "Some of these results are doubtful; see the notes after them.", "structure": {"cell": {"a": 3.708, "b": 4.875, "c": 6.851, "alpha": 86.72, "beta": 74.41, "gamma": 88.99}, "sites": [["U", "2i", 0.1046, 0.2253, 0.2957], ["Np", "2i", 0.2676, 0.7529, 0.963], ["Ga", "2i", 0.4149, 0.2763, 0.6689]], "relaxed_in": "r²SCAN", "starting_structure": "a guess, made by putting other elements into another crystal's structure, and relaxing or resizing it with learned potentials"}, "values": {"magnetic_order": "antiferromagnetic", "kind_of_order_is_decided_in_this_method": true, "net_moment_μB_per_formula_unit": 0.0, "site_moments_μB": {"U": [0.14, -0.14], "Np": [2.24, -2.24]}, "with_spin_orbit": {"sizes_of_spin_moments_μB": {"Np": 2.0}}, "without_it_on_the_same_k_points": {"sizes_of_spin_moments_μB": {"Np": 2.24}}, "list_of_orders": [{"order": "the ground state's order (spins opposed in half of the Np–Np pairs at 3.09 Å, all at 4.87 Å, half at 6.61 Å and half at 7.47 Å)", "energy_meV_per_magnetic_atom": -24}, {"order": "spins opposed in half of the Np–Np pairs at 3.09 Å, none at 4.87 Å, all at 6.61 Å and none at 7.47 Å", "energy_meV_per_magnetic_atom": -20}, {"order": "spins opposed in half of the Np–Np pairs at 3.09 Å, none at 4.87 Å, all at 6.61 Å and all at 7.47 Å", "energy_meV_per_magnetic_atom": -16.8}, {"order": "spins opposed in none of the Np–Np pairs at 3.09 Å, none at 4.87 Å, all at 6.61 Å and all at 7.47 Å", "energy_meV_per_magnetic_atom": -14.1}, {"order": "parallel spins", "energy_meV_per_magnetic_atom": 0}, {"order": "spins opposed in all of the Np–Np pairs at 3.09 Å, none at 4.87 Å, all at 6.61 Å and all at 7.47 Å", "energy_meV_per_magnetic_atom": 23}]}, "ground_state": {"method": "r²SCAN", "program": "dft", "energy_above_hull_meV_per_atom": 89}, "notes_on_the_results": {"notes": ["By their coarse meshes of k-points, the list's energies can be several meV off.", "The crystal's relaxation began in space group Cmcm with 6 atoms in the primitive cell, and didn't keep that symmetry.", "Spins are parallel out to 3.08 Å, and opposed in all of the Np–Np pairs at 3.13 Å and in all at 3.71 Å. The spins form alternating (110) layers, 2.9 Å apart.", "This is the lowest state found from 11 collinear starts. The list's distances and energies, per Np, are from rougher runs with fewer k-points, on the structure relaxed from parallel spins. With the two compared states relaxed and with the full k-points, this state lies 36 meV per Np below the state whose large Np spins are parallel. The list leaves out further states, from −10.6 up."]}}